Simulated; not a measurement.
{"property": "binding of a point defect to a dislocation", "host": "InP", "host_structure": "zinc-blende", "dislocation": "30° Shockley partial", "burgers_vector": "1/6⟨112⟩, 2.41 Å long", "line": "⟨110⟩", "glide_plane": "{111}", "core": "In core", "form": "glide set, with its core atoms paired along the line", "defect": "S in place of P", "series": ["Substitutes for P, and its vacancy, at the 30° Shockley partial (In core) in InP, by defect", "S in place of P at the dislocations of InP, by dislocation"], "definition": "The defect's energy in the perfect crystal less that at its best place found at the core, each over the same cell without it, so that a positive value means attraction. The defect is defined by the atoms added and removed, and may take any shape. The main value has the Fermi level 65% of the way up each method's own gap, which is about as near to the middle as the clean cores stay neutral in HSE06, and on each side the charge that HSE06 makes stable there, among those found. The cores' own bands keep their filling.", "cell": "A periodic cell of 576 atoms, 16.7 Å long along the line, has two straight dislocations of opposite sign, joined by a ribbon of intrinsic stacking fault. Each lies 20 Å from the nearest other, and the cell was strained to cancel its mean stress, except along the line. The two cores are chemically unlike, and can carry opposite charges, which shifts each one's electrostatic potential. One dislocation takes the defect.", "method": "Plane-wave PAW DFT in our DFT code, at 0 K, with no vibrations or spin–orbit coupling. Every run has a cutoff of 330 eV (the middle of its fade, and below the program's default for many elements) and Gaussian smearing of 0.01 eV. r²SCAN relaxed the structures, at its own lattice. The values in HSE06 and a dielectric-dependent r²SCAN hybrid (10.3% exact exchange, which is 1/ε∞ in r²SCAN) are single points on those. Each supercell's energy follows our DFT code's search for lower electronic states, magnetic ones included. The reference is a perfect supercell of 576 atoms with the same length along the line. Forces are under 0.02 eV/Å, at the k-point (¼, ¼, ¼). Charged cells have Kumagai and Oba's correction, with r²SCAN's static permittivity (a mean of 12.7), and the two cells are aligned by the potential at the atoms farthest from the cores. A charge counts only where our own test finds its carriers bound to the defect, and not spread through the cell or along a core. A carrier that only a hybrid's own relaxation would trap is missed.", "search": "At the core the learned potential PET-MAD made 68 relaxations, from unlike sites and from random leaps. At each charge of the main search another learned potential relaxed 48 starts. DFT relaxed 23 structures: the lowest of those and some sites picked for their strain or bonding, and at other charges its own lowest and some with a bond opened. The perfect crystal was searched likewise, with 4 in DFT.", "known_errors": "This kind of calculation missed its small check against measurements. In Si, r²SCAN binds neutral O 44% and neutral B 90% more strongly than measured, and neutral Au 53% more weakly, though measurements average over sites. A weaker check of sites, mostly against images of nitride alloys, passed with 9 of 10: in eight cases in GaN, AlN and diamond (four from one experiment) r²SCAN puts the solute on the observed side of the core, as its size alone would, and in GaN it picks the dislocation that gathers more Al, but not the one that gathers more Mg. Binding energies in other hosts, and the charge levels, are unchecked. In 15 repeats, a cell with 1.8 times the atoms changed r²SCAN's binding by 0.025 eV (3%) on average, and by up to 0.08 eV (20%) for a charged dopant in GaAs. In 5, a longer line changed it by 0.016 eV (1%) on average. In 29 random cases, two searches from different seeds, one twice as wide and neither with exchanges of atoms, gave main values within 0.05 eV in 25. For a vacancy and an interstitial in SiC they differed by 0.6 and 0.7 eV (19 and 66%). In 6 cases the energy at some charge differed by over 0.1 eV, so the other charges and the levels are less sure. On 67 bindings in 14 semiconductors, r²SCAN in VASP differed by 0.024 eV (2%) on average, and at most by 0.18 eV (43%), for Cu in InP. That leaves out five in which VASP ended in another spin state, and those in which it gave no value. In 58 tests of r²SCAN, PBEsol and RPBE on small cells, these settings gave forces within 0.5% of those at 600 eV with the default cores.", "doubts": ["A charged defect's binding here includes the electrostatic potential of a charged line, which depends on the distance to the other core, and in a real crystal on its screening."], "charge": {"at_the_core": 1, "in_the_perfect_crystal": 1}, "binding_energy_eV": {"r²SCAN": 0.37, "HSE06": 0.38, "dielectric-dependent r²SCAN hybrid": 0.38}, "agreement": "All find attraction. They span 0.01 eV, or 3% of their mean size.", "by_charge": {"+3": {"r²SCAN at the core": "4 In at 2.57–2.66 Å, 0.0 μB, but not stable while the clean core is neutral, so the core itself may hold these carriers", "r²SCAN in the perfect crystal": "not calculated"}, "+2": {"r²SCAN at the core": "4 In at 2.58–2.65 Å, 1.0 μB, but not stable while the clean core is neutral, so the core itself may hold these carriers", "r²SCAN in the perfect crystal": "not calculated"}, "+1": {"r²SCAN at the core": "4 In at 2.58–2.65 Å, 0.0 μB", "r²SCAN in the perfect crystal": "4 In at 2.65 Å, 0.0 μB", "binding_eV": {"r²SCAN": 0.37, "HSE06": 0.38}}, "0": {"r²SCAN at the core": "leaves electrons in a band", "r²SCAN in the perfect crystal": "leaves electrons in a band"}, "−1": {"r²SCAN at the core": "leaves electrons in a band", "r²SCAN in the perfect crystal": "leaves electrons in a band"}}, "charge_levels": {"about": "Transitions between the charges that count, in eV above the perfect crystal's valence edge, so with no shallow, hydrogen-like ones. HSE06 has only the charges that r²SCAN makes stable in or near its gap, at the core or in the crystal. The core's are given only within the window in which the clean core stays neutral, as judged by the clean array's bands and by opening a bond to trap two carriers.", "r²SCAN": {"crystal's_gap": 1.03, "in_the_perfect_crystal": "none found", "window": [0.56, 1.01], "at_the_core": "none found", "binding_eV_with_the_Fermi_level_at_the_window's_ends": [0.37, 0.37]}, "HSE06": {"crystal's_gap": 1.36, "in_the_perfect_crystal": "none found", "window": [0.83, 1.33], "at_the_core": "none found", "binding_eV_with_the_Fermi_level_at_the_window's_ends": [0.38, 0.38]}}, "by_place": {"about": "r²SCAN's binding at each unlike place that it relaxed, with the charge +1 there and in the perfect crystal.", "columns": ["x from the core's middle (Å)", "y", "the clean site's volume (% over the crystal's)", "nearest atoms", "binding (eV)"], "rows": [[0.1, 3.3, -0.6, "4 In at 2.58–2.65 Å", 0.37], [0.1, 3.3, 0.0, "4 In at 2.59–2.66 Å", 0.36], [-2.2, -0.3, -0.8, "4 In at 2.62–2.66 Å", 0.35], [2.4, -0.4, 0.0, "4 In at 2.63–2.67 Å", 0.34], [2.2, -0.3, 7.3, "4 In at 2.63–2.70 Å", 0.23], [-1.1, 6.7, -2.0, "4 In at 2.62–2.65 Å", 0.16], [-0.5, -3.6, 3.9, "4 In at 2.61–2.84 Å", 0.02], [9.2, -10.5, 0.0, "4 In at 2.65–2.66 Å", 0.0, "between the dislocations"], [0.1, 3.4, -0.6, "4 In at 2.60–2.65 Å", -0.78]]}, "structures_in_r²SCAN": {"about": "Of the main states. Atoms are given in Å from the guest, with z along the line, and at the core y normal to {111}. The crystal's nearest neighbours are 2.56 Å apart. A Löwdin charge depends on its basis, and suits only a comparison of the two places.", "clean_core": {"period_ang": 8.35, "in_8.35_ang_of_line": {"rings_of_3_4_5_or_7_atoms": {"5": 3}, "atoms_without_their_four_usual_neighbours": {"In bonded to 1 In and 3 P": 2}}, "shortest_and_longest_bonds_ang": {"In–P": [2.51, 2.65], "In–In": [2.8, 2.8]}, "least_and_greatest_bond_angle_deg": [89, 128]}, "at_the_core": {"ang_from_the_core's_middle": 3.3, "side": "the extra half-plane's (compressed)", "clean_site's_Voronoi_volume_percent_over_the_crystal's": -0.6, "clean_site's_neighbours": {"In": 4}, "electron's_potential_energy_at_the_clean_site_over_the_far_atoms'_eV": 0.38, "nearest_atoms": "4 In at 2.58–2.65 Å", "ang_off_its_site": 0.05, "host_atoms_that_moved_over_0.3_bonds": 0, "Lowdin_charge_e": -0.27, "moment_added_to_the_cell_muB": 0.0, "charge_correction_eV": 0.06, "atoms": ["S 0.00 0.00 0.00", "In -1.19 0.77 -2.16", "In 2.49 0.74 -0.20", "In -1.20 0.83 2.20", "In -0.01 -2.55 0.70", "P -3.51 -0.18 -1.91", "P 3.55 -0.22 1.87", "P -1.16 3.30 -2.08", "P 2.43 3.27 -0.15", "P -1.17 3.34 2.08", "P 2.08 -3.54 -0.43", "P -3.50 -0.23 2.25", "P 0.06 -0.09 -4.18", "P 0.06 -0.06 4.19", "P 3.57 -0.18 -2.31", "P -2.26 -3.62 0.26", "In 0.07 -2.50 3.49"]}, "in_the_perfect_crystal": {"nearest_atoms": "4 In at 2.65 Å", "ang_off_its_site": 0.0, "host_atoms_that_moved_over_0.3_bonds": 0, "Lowdin_charge_e": -0.28, "moment_added_to_the_cell_muB": 0.0, "charge_correction_eV": 0.06, "atoms": ["S 0.00 0.00 0.00", "In 2.50 0.88 0.00", "In -1.25 0.88 2.17", "In 0.00 -2.65 0.00", "In -1.25 0.88 -2.17", "P -1.20 3.42 -2.07", "P -3.62 -0.01 2.08", "P -1.20 3.42 2.08", "P -3.62 -0.01 -2.08", "P 1.21 -3.40 -2.10", "P 3.61 -0.01 -2.10", "P 2.40 3.42 0.00", "P -2.42 -3.40 0.00", "P 3.61 -0.01 2.10", "P 1.21 -3.40 2.10", "P 0.01 -0.01 -4.18", "P 0.01 -0.01 4.18"]}}, "run_times": ["r²SCAN relaxation of the host alone in the dipole's cell, with a search for lower electronic states, in our DFT code (576 atoms): 53 s on one H100.", "a search of a defect's sites and shapes, with the learned potential PET-MAD, 2 runs (576 atoms): 176 to 222 s each on 16 vCPUs (AMD EPYC, Intel Xeon).", "r²SCAN relaxation of the defect in the dipole's cell, with a search for lower electronic states, in our DFT code, 23 runs (576 atoms): 50 to 149 s each on one H100.", "relaxations with a learned potential, and not DFT, 8 runs (576 atoms): 2 to 9 s each on one shared H100.", "r²SCAN relaxation of the host after the guest has left, in the dipole's cell, with a search for lower electronic states, in our DFT code (576 atoms): 77 s on one H100.", "HSE06 single point of the defect in the dipole's cell, with a search for lower electronic states, in our DFT code, 2 runs (576 atoms): 128 to 131 s each on one H100.", "HSE06 single point of the host alone in the dipole's cell, with a search for lower electronic states, in our DFT code (576 atoms): 116 s on one H100.", "r²SCAN relaxation of carriers that the clean core traps, in the dipole's cell, with a search for lower electronic states, in our DFT code, 2 runs (576 atoms): 49 to 128 s each on one H200.", "HSE06 single point of carriers that the clean core traps, in the dipole's cell, with a search for lower electronic states, in our DFT code (576 atoms): 108 s on one H200.", "dielectric-dependent r²SCAN hybrid single point of the defect in the dipole's cell, with a search for lower electronic states, in our DFT code (576 atoms): 163 s on one H100.", "dielectric-dependent r²SCAN hybrid single point of the host alone in the dipole's cell, with a search for lower electronic states, in our DFT code (576 atoms): 146 s on one H200.", "r²SCAN relaxation of the host alone in the perfect supercell, with a search for lower electronic states, in our DFT code (576 atoms): 46 s on one H100.", "r²SCAN relaxation of the defect in the perfect supercell, with a search for lower electronic states, in our DFT code, 4 runs (576 atoms): 49 to 61 s each on one H100.", "HSE06 single point of the defect in the perfect supercell, with a search for lower electronic states, in our DFT code (576 atoms): 126 s on one H100.", "HSE06 single point of the host alone in the perfect supercell, with a search for lower electronic states, in our DFT code (576 atoms): 111 s on one H200.", "dielectric-dependent r²SCAN hybrid single point of the defect in the perfect supercell, with a search for lower electronic states, in our DFT code (576 atoms): 163 s on one H100.", "dielectric-dependent r²SCAN hybrid single point of the host alone in the perfect supercell, with a search for lower electronic states, in our DFT code (576 atoms): 148 s on one H200."]}